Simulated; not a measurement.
{"formula": "LaRuIrP2", "space_group": "P4/nmm", "property": "Mössbauer parameters", "of": {"nucleus": "193Ir"}, "method": {"name": "r²SCAN", "program": "dft", "known_error": "These runs use's own PAW data, which differ from the ground state's."}, "notes": ["Spin–orbit coupling is left out, which can move the gradients at and beside Ir. In our tests it moved some heavy elements' by next to nothing, and Bi's in Bi₂Se₃ by over half."], "values": {"sites": {"Ir": {"isomer_shift_mm_per_s": 0.58, "quadrupole_splitting_mm_per_s": 0.09, "Vzz_1e21_V_per_m2": 0.57, "asymmetry": 0, "Vzz_axis": "along c (towards a neighbouring P)"}}}, "structure": {"origin_choice": 2, "cell": {"a": 4.23, "c": 9.491}, "sites": [["La", "2c", 0.25, 0.25, 0.2603], ["Ru", "2a", 0.75, 0.25, 0], ["Ir", "2c", 0.25, 0.25, 0.6115], ["P", "2b", 0.75, 0.25, 0.5], ["P", "2c", 0.25, 0.25, 0.8766]], "relaxed_in": "r²SCAN", "starting_structure": "a calculated one from the Open Quantum Materials Database"}, "ground_state": {"method": "r²SCAN", "program": "dft", "energy_above_hull_meV_per_atom": 0, "magnetic_order": "none"}, "notes_on_the_results": {"notes": ["The parameters are for atoms at rest. Velocities are for the γ ray of 73 keV. The splitting has the sign of eQVzz, for the ground level's tabulated quadrupole moment Q of +751 mb (Stone, IAEA, INDC(NDS)-0833, 2021).", "At Ir, a coarser mesh of k-points changes the quadrupole splitting by 0.01 mm/s.", "By Löwdin's projections in the DFT code, Ir's d orbitals hold 8.02 electrons, and dxy + dx²−y² − (dxz + dyz)/2 − dz² is −0.18, with z along the axis of Vzz. These counts move charge from anions to cations, so they compare only between sites with like neighbours, and to about 0.03 electron. A positive imbalance makes Vzz more positive, but uneven p orbitals, which aren't counted, often outweigh it.", "The isomer shift is against Ir metal, from the density at the nucleus by a straight line that is fitted to the measured shifts of 7 sites. So few sites make the known error itself unsure, and five of them are complex ions, which we calculated in salts of our own choice."]}, "run_times": {"this_property": ["r²SCAN single point with electric field gradients (10 atoms, 2,352 k-points): 2.4 min on 4 vCPUs (Intel Xeon).", "r²SCAN single point with electric field gradients on a coarser k-mesh as a check (10 atoms, 1,152 k-points): 44 s on 4 vCPUs (Intel Xeon).", "r²SCAN single point (10 atoms, 576 k-points): 23 s on 4 vCPUs (AMD EPYC).", "Together these used 14 vCPU-minutes."]}}